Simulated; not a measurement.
{"material": "NiAl(110) on Si-ended V₃Si(111) (A15 structure)", "family": "metal films on silicides and a germanide", "design": {"metal": "NiAl(110)", "substrate": "V3Si(111):Si"}, "interface": "NiAl(110) on Si-ended V₃Si(111) (A15 structure)", "metal_structure": "caesium chloride", "model": "A clean film on a clean face, at 0 K. It is strained to a common cell with at least six of its atoms to a layer, and never to a smaller one or a multiple of that, even where the two lattices match, so it usually meets the face at many different sites. The work of adhesion is the work to part them, or twice the metal's surface energy if that is less. The contact angle follows from it by the Young–Dupré equation.", "method": "r²SCAN+rVV10 with PAW at 450 eV, in the DFT code. The learned potential PET-MAD searched for the face's reconstruction and the film's placing, and DFT relaxed the lowest that it found, with the ceramic's lower half held and the film's outer layers rigid. There is no dipole correction. Each material's crystal and surface energy, and an insulator's band edges, were calculated once beforehand, and aren't among this design's timed runs.", "check_against_measurements": {"summary": "No measurement of wetting was found for these crystals, so the values are unchecked. On insulating oxides and halides, the same method's changes were 0.73 J/m² off, against 0.84 for predicting none.", "properties": {}}, "warnings": ["This face's ending names its highest atoms, or an ionic crystal's highest cation, which needn't make up its whole outer plane.", "The film is perfectly ordered, and none of its elements is let gather at a face. Its contact angle is only formal."], "work_of_adhesion_J_per_m2": 3.21, "work_to_part_J_per_m2": 3.21, "work_to_part_before_sides_relax_J_per_m2": 4.2, "work_to_part_by_PET_MAD_J_per_m2": 2.69, "given_back_as_sides_relax_J_per_m2": {"film": 0.72, "ceramic": 0.27}, "contact_angle_degrees": 53, "metal_surface_energy_J_per_m2": 2.0, "ceramic_surface_energy_mean_of_both_faces_J_per_m2": 2.97, "first_layer_above_highest_ceramic_atom_angstrom": 1.53, "first_layer_to_nearest_ceramic_atom": {"Al–V": {"least_angstrom": 2.55, "mean_angstrom": 2.69, "film_atoms": 10, "film_atoms_near_the_least": 10, "near_means_within_angstrom": 0.35}, "Al–Si": {"least_angstrom": 2.46, "mean_angstrom": 3.08, "film_atoms": 10, "film_atoms_near_the_least": 4, "near_means_within_angstrom": 0.35}, "Ni–V": {"least_angstrom": 2.47, "mean_angstrom": 2.66, "film_atoms": 10, "film_atoms_near_the_least": 9, "near_means_within_angstrom": 0.35}, "Ni–Si": {"least_angstrom": 2.2, "mean_angstrom": 2.62, "film_atoms": 10, "film_atoms_near_the_least": 8, "near_means_within_angstrom": 0.35}}, "in_the_top_angstrom_of_a_cell_of_the_bare_face": "1 Si and 3 V", "area_angstrom2": 113.2, "film_principal_strains": [0.0508, -0.0665], "angle_as_laid_between_film_shortest_in_plane_bond_and_face_shortest_repeat_degrees": 21.8, "k_mesh": [4, 2, 1], "crystals": ["V₃Si is indexed in Pm-3n, with a = 4.668 Å, as DFT relaxed it. It started from the Crystallography Open Database's entry 2300555, which PET-MAD relaxed first.", "NiAl is indexed in Pm-3m, with a = 2.857 Å, as DFT relaxed it. It started from the Crystallography Open Database's entry 9008802, which PET-MAD relaxed first."], "structure_relaxed_by_PET_MAD": {"cell_angstrom": [[6.602, 0.0, 0.0], [-3.301, 17.153, 0.0], [0.0, 0.0, 28.693]], "elements": ["V", "V", "V", "V", "V", "V", "V", "V", "V", "Si", "Si", "Si", "V", "V", "V", "V", "V", "V", "V", "V", "V", "Si", "Si", "Si", "V", "V", "V", "V", "V", "V", "V", "V", "V", "Si", "Si", "Si", "V", "V", "V", "V", "V", "V", "V", "V", "V", "Si", "Si", "Si", "V", "V", "V", "V", "V", "V", "V", "V", "V", "Si", "Si", "Si", "V", "V", "V", "V", "V", "V", "V", "V", "V", "Si", "Si", "Si", "V", "V", "V", "V", "V", "V", "V", "V", "V", "Si", "Si", "Si", "V", "V", "V", "V", "V", "V", "V", "V", "V", "Si", "Si", "Si", "Al", "Al", "Al", "Al", "Al", "Al", "Al", "Al", "Al", "Al", "Ni", "Ni", "Ni", "Ni", "Ni", "Ni", "Ni", "Ni", "Ni", "Ni", "Al", "Al", "Al", "Al", "Al", "Al", "Al", "Al", "Al", "Al", "Ni", "Ni", "Ni", "Ni", "Ni", "Ni", "Ni", "Ni", "Ni", "Ni", "Al", "Al", "Al", "Al", "Al", "Al", "Al", "Al", "Al", "Al", "Ni", "Ni", "Ni", "Ni", "Ni", "Ni", "Ni", "Ni", "Ni", "Ni", "Al", "Al", "Al", "Al", "Al", "Al", "Al", "Al", "Al", "Al", "Ni", "Ni", "Ni", "Ni", "Ni", "Ni", "Ni", "Ni", "Ni", "Ni"], "positions_angstrom": [[-2.715, 14.728, 5.5], [3.887, 3.292, 5.5], [0.586, 9.01, 5.5], [1.809, 13.157, 5.5], [1.809, 1.722, 5.5], [5.11, 7.439, 5.5], [4.211, 12.144, 5.5], [4.211, 0.709, 5.5], [0.91, 6.427, 5.5], [0.001, 11.436, 6.13], [0.001, 0.001, 6.13], [3.302, 5.719, 6.13], [-0.932, 13.856, 6.718], [5.67, 2.421, 6.718], [2.369, 8.139, 6.718], [1.672, 15.136, 6.717], [1.672, 3.701, 6.717], [-1.63, 9.419, 6.717], [-0.738, 16.75, 6.718], [-0.738, 5.315, 6.718], [2.562, 11.033, 6.718], [3.301, 13.342, 7.518], [3.301, 1.906, 7.518], [0.0, 7.624, 7.518], [0.837, 12.899, 8.037], [0.837, 1.464, 8.037], [4.138, 7.182, 8.037], [-1.686, 11.428, 8.036], [1.616, 17.146, 8.036], [1.616, 5.711, 8.036], [-2.452, 15.698, 8.037], [4.15, 4.262, 8.037], [0.849, 9.98, 8.037], [0.0, 15.247, 8.747], [0.0, 3.812, 8.747], [3.301, 9.53, 8.747], [2.456, 11.882, 9.412], [2.456, 0.447, 9.412], [-0.845, 6.164, 9.412], [-1.615, 13.339, 9.413], [4.987, 1.904, 9.413], [1.686, 7.621, 9.413], [2.46, 14.802, 9.413], [2.46, 3.367, 9.413], [-0.841, 9.084, 9.413], [-0.0, 11.435, 10.086], [0.0, 0.0, 10.086], [3.301, 5.718, 10.086], [0.82, 16.685, 10.778], [0.82, 5.246, 10.787], [4.134, 10.968, 10.721], [-1.648, 15.249, 10.764], [4.947, 3.821, 10.789], [1.64, 9.512, 10.73], [0.838, 13.825, 10.758], [0.829, 2.395, 10.783], [4.131, 8.081, 10.754], [3.297, 13.364, 11.408], [3.299, 1.914, 11.461], [-0.028, 7.596, 11.453], [2.47, 15.674, 12.11], [2.465, 4.284, 12.153], [-0.855, 9.975, 12.037], [1.694, 11.456, 12.026], [1.699, -0.02, 12.113], [4.955, 5.757, 12.187], [-0.826, 12.929, 12.038], [5.734, 1.464, 12.107], [2.439, 7.134, 12.156], [0.01, 15.218, 12.825], [-0.009, 3.844, 12.831], [3.348, 9.498, 12.757], [-2.416, 14.648, 13.542], [4.178, 3.308, 13.541], [0.926, 9.094, 13.244], [1.713, 13.357, 13.542], [1.606, 1.98, 13.432], [5.027, 7.741, 13.689], [4.104, 11.832, 13.235], [4.06, 0.414, 13.52], [0.738, 6.243, 13.608], [0.008, 11.47, 13.842], [3.299, 17.162, 13.901], [3.267, 5.721, 14.071], [-0.63, 13.698, 14.843], [5.864, 2.331, 14.834], [2.7, 8.11, 14.774], [1.708, 15.326, 14.733], [1.591, 3.902, 14.886], [-1.774, 10.049, 14.87], [-1.049, 16.396, 14.816], [-0.963, 5.124, 14.81], [2.25, 10.756, 14.742], [3.54, 12.774, 15.336], [3.135, 1.849, 15.345], [0.361, 8.65, 15.456], [5.393, 17.316, 17.236], [5.285, 22.571, 17.087], [3.315, 19.121, 17.271], [4.712, 32.995, 17.211], [4.953, 27.595, 17.248], [2.811, 24.01, 17.06], [7.569, 20.951, 16.765], [2.749, 29.302, 17.059], [7.218, 25.917, 17.085], [7.092, 31.992, 16.671], [7.671, 18.278, 17.108], [7.198, 23.605, 16.188], [5.504, 19.997, 17.253], [3.131, 17.102, 16.106], [7.125, 28.414, 17.084], [5.011, 25.015, 17.187], [3.223, 21.483, 17.06], [4.993, 30.406, 16.652], [2.763, 26.8, 17.282], [2.75, 31.864, 17.114], [6.637, 19.071, 19.169], [6.306, 24.173, 19.093], [4.294, 20.82, 19.197], [8.975, 17.375, 19.132], [5.966, 29.407, 19.05], [3.968, 25.905, 19.201], [8.579, 22.481, 19.108], [3.712, 31.035, 19.127], [1.633, 27.699, 19.175], [1.384, 32.754, 19.173], [6.807, 16.525, 19.149], [6.462, 21.612, 19.153], [4.487, 18.274, 19.246], [5.847, 31.915, 19.134], [6.13, 26.745, 19.192], [4.116, 23.357, 19.118], [8.721, 20.01, 19.155], [3.816, 28.476, 19.199], [1.823, 25.069, 19.167], [1.516, 30.261, 19.07], [5.633, 17.36, 21.173], [5.303, 22.506, 21.173], [3.323, 19.075, 21.173], [4.643, 32.798, 21.173], [4.973, 27.652, 21.173], [2.992, 24.221, 21.173], [7.614, 20.791, 21.173], [2.662, 29.367, 21.173], [7.284, 25.936, 21.173], [6.954, 31.082, 21.173], [7.779, 18.218, 21.173], [7.449, 23.364, 21.173], [5.468, 19.933, 21.173], [3.488, 16.502, 21.173], [7.119, 28.51, 21.173], [5.138, 25.079, 21.173], [3.158, 21.648, 21.173], [4.808, 30.225, 21.173], [2.828, 26.794, 21.173], [2.497, 31.94, 21.173], [6.624, 19.075, 23.193], [6.294, 24.221, 23.193], [4.313, 20.791, 23.193], [8.934, 17.36, 23.193], [5.964, 29.367, 23.193], [3.983, 25.937, 23.193], [8.604, 22.506, 23.193], [3.653, 31.082, 23.193], [1.672, 27.652, 23.193], [1.342, 32.798, 23.193], [6.789, 16.502, 23.193], [6.459, 21.648, 23.193], [4.478, 18.218, 23.193], [5.798, 31.94, 23.193], [6.128, 26.794, 23.193], [4.148, 23.364, 23.193], [8.769, 19.933, 23.193], [3.818, 28.509, 23.193], [1.837, 25.079, 23.193], [1.507, 30.225, 23.193]]}, "structure_relaxed_by_DFT": {"cell_angstrom": [[6.602, 0.0, 0.0], [-3.301, 17.153, 0.0], [0.0, 0.0, 28.693]], "elements": ["V", "V", "V", "V", "V", "V", "V", "V", "V", "Si", "Si", "Si", "V", "V", "V", "V", "V", "V", "V", "V", "V", "Si", "Si", "Si", "V", "V", "V", "V", "V", "V", "V", "V", "V", "Si", "Si", "Si", "V", "V", "V", "V", "V", "V", "V", "V", "V", "Si", "Si", "Si", "V", "V", "V", "V", "V", "V", "V", "V", "V", "Si", "Si", "Si", "V", "V", "V", "V", "V", "V", "V", "V", "V", "Si", "Si", "Si", "V", "V", "V", "V", "V", "V", "V", "V", "V", "Si", "Si", "Si", "V", "V", "V", "V", "V", "V", "V", "V", "V", "Si", "Si", "Si", "Al", "Al", "Al", "Al", "Al", "Al", "Al", "Al", "Al", "Al", "Ni", "Ni", "Ni", "Ni", "Ni", "Ni", "Ni", "Ni", "Ni", "Ni", "Al", "Al", "Al", "Al", "Al", "Al", "Al", "Al", "Al", "Al", "Ni", "Ni", "Ni", "Ni", "Ni", "Ni", "Ni", "Ni", "Ni", "Ni", "Al", "Al", "Al", "Al", "Al", "Al", "Al", "Al", "Al", "Al", "Ni", "Ni", "Ni", "Ni", "Ni", "Ni", "Ni", "Ni", "Ni", "Ni", "Al", "Al", "Al", "Al", "Al", "Al", "Al", "Al", "Al", "Al", "Ni", "Ni", "Ni", "Ni", "Ni", "Ni", "Ni", "Ni", "Ni", "Ni"], "positions_angstrom": [[-2.715, 14.728, 5.5], [3.887, 3.292, 5.5], [0.586, 9.01, 5.5], [1.809, 13.157, 5.5], [1.809, 1.722, 5.5], [5.11, 7.439, 5.5], [4.211, 12.144, 5.5], [4.211, 0.709, 5.5], [0.91, 6.427, 5.5], [0.001, 11.436, 6.13], [0.001, 0.001, 6.13], [3.302, 5.719, 6.13], [-0.932, 13.856, 6.718], [5.67, 2.421, 6.718], [2.369, 8.139, 6.718], [1.672, 15.136, 6.717], [1.672, 3.701, 6.717], [-1.63, 9.419, 6.717], [-0.738, 16.75, 6.718], [-0.738, 5.315, 6.718], [2.562, 11.033, 6.718], [3.301, 13.342, 7.518], [3.301, 1.906, 7.518], [0.0, 7.624, 7.518], [0.837, 12.899, 8.037], [0.837, 1.464, 8.037], [4.138, 7.182, 8.037], [-1.686, 11.428, 8.036], [1.616, 17.146, 8.036], [1.616, 5.711, 8.036], [-2.452, 15.698, 8.037], [4.15, 4.262, 8.037], [0.849, 9.98, 8.037], [0.0, 15.247, 8.747], [0.0, 3.812, 8.747], [3.301, 9.53, 8.747], [2.456, 11.882, 9.412], [2.456, 0.447, 9.412], [-0.845, 6.164, 9.412], [-1.615, 13.339, 9.413], [4.987, 1.904, 9.413], [1.686, 7.621, 9.413], [2.46, 14.802, 9.413], [2.46, 3.367, 9.413], [-0.841, 9.084, 9.413], [0.0, 11.435, 10.086], [0.0, 0.0, 10.086], [3.301, 5.718, 10.086], [0.838, 16.699, 10.774], [0.84, 5.27, 10.785], [4.157, 10.977, 10.728], [-1.684, 15.258, 10.76], [4.916, 3.819, 10.783], [1.626, 9.519, 10.734], [0.841, 13.795, 10.747], [0.838, 2.363, 10.787], [4.137, 8.055, 10.755], [3.299, 13.36, 11.378], [3.299, 1.903, 11.44], [-0.026, 7.596, 11.437], [2.458, 15.666, 12.086], [2.456, 4.261, 12.135], [-0.873, 9.974, 12.028], [1.705, 11.458, 12.028], [1.701, -0.022, 12.095], [4.968, 5.744, 12.168], [-0.826, 12.934, 12.027], [5.736, 1.463, 12.106], [2.449, 7.16, 12.152], [0.009, 15.22, 12.768], [-0.007, 3.848, 12.769], [3.346, 9.508, 12.73], [-2.42, 14.653, 13.508], [4.184, 3.306, 13.5], [0.913, 9.122, 13.23], [1.718, 13.343, 13.512], [1.595, 1.962, 13.426], [5.011, 7.742, 13.691], [4.138, 11.845, 13.219], [4.066, 0.387, 13.524], [0.762, 6.224, 13.579], [0.006, 11.466, 13.837], [3.303, 17.132, 13.888], [3.274, 5.71, 14.036], [-0.582, 13.721, 14.834], [5.865, 2.378, 14.796], [2.716, 8.108, 14.758], [1.673, 15.272, 14.706], [1.55, 3.905, 14.852], [-1.807, 10.085, 14.868], [-1.01, 16.348, 14.814], [-0.959, 5.1, 14.784], [2.236, 10.762, 14.745], [3.56, 12.796, 15.306], [3.131, 1.865, 15.316], [0.342, 8.646, 15.425], [5.4, 17.313, 17.204], [5.284, 22.568, 17.071], [3.323, 19.124, 17.236], [4.684, 32.997, 17.179], [4.969, 27.582, 17.237], [2.806, 24.007, 17.022], [7.575, 20.964, 16.757], [2.795, 29.28, 17.041], [7.22, 25.924, 17.056], [7.076, 32.01, 16.64], [7.664, 18.295, 17.058], [7.187, 23.597, 16.158], [5.511, 20.003, 17.23], [3.113, 17.103, 16.076], [7.128, 28.436, 17.046], [5.001, 25.015, 17.153], [3.236, 21.469, 17.03], [4.97, 30.48, 16.523], [2.783, 26.784, 17.278], [2.726, 31.852, 17.109], [6.649, 19.061, 19.131], [6.308, 24.162, 19.042], [4.297, 20.814, 19.163], [8.983, 17.374, 19.079], [5.95, 29.408, 19.0], [3.972, 25.887, 19.17], [8.573, 22.484, 19.063], [3.71, 31.01, 19.089], [1.62, 27.708, 19.131], [1.383, 32.747, 19.138], [6.813, 16.524, 19.133], [6.464, 21.604, 19.137], [4.495, 18.275, 19.215], [5.834, 31.92, 19.103], [6.136, 26.722, 19.17], [4.109, 23.348, 19.094], [8.721, 20.023, 19.11], [3.814, 28.434, 19.2], [1.819, 25.074, 19.141], [1.505, 30.258, 19.022], [5.634, 17.354, 21.135], [5.304, 22.499, 21.135], [3.323, 19.069, 21.135], [4.644, 32.791, 21.135], [4.974, 27.645, 21.135], [2.993, 24.215, 21.135], [7.615, 20.784, 21.135], [2.663, 29.361, 21.135], [7.285, 25.93, 21.135], [6.954, 31.076, 21.135], [7.78, 18.211, 21.135], [7.45, 23.357, 21.135], [5.469, 19.927, 21.135], [3.488, 16.496, 21.135], [7.12, 28.503, 21.135], [5.139, 25.072, 21.135], [3.158, 21.642, 21.135], [4.809, 30.218, 21.135], [2.828, 26.788, 21.135], [2.498, 31.934, 21.135], [6.624, 19.069, 23.156], [6.294, 24.215, 23.156], [4.314, 20.784, 23.156], [8.935, 17.354, 23.156], [5.964, 29.361, 23.156], [3.984, 25.93, 23.156], [8.605, 22.5, 23.156], [3.653, 31.076, 23.156], [1.673, 27.645, 23.156], [1.343, 32.791, 23.156], [6.789, 16.496, 23.156], [6.459, 21.642, 23.156], [4.479, 18.211, 23.156], [5.799, 31.934, 23.156], [6.129, 26.788, 23.156], [4.149, 23.357, 23.156], [8.77, 19.926, 23.156], [3.818, 28.503, 23.156], [1.838, 25.072, 23.156], [1.508, 30.218, 23.156]]}, "run_times": ["search of a film's placings with PET-MAD (176 atoms): 260 s on 16 vCPUs (AMD EPYC).", "r²SCAN+rVV10 relaxation of a slab, 5 runs (80 to 176 atoms): 109 to 1,562 s each on 16 vCPUs (AMD EPYC, Intel Xeon)."]}